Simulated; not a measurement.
{"formula": "Pd14PtTe", "space_group": "Amm2", "property": "orbital make-up of the electronic states", "method": {"name": "r²SCAN, with Löwdin's projections of the states", "program": "our DFT code", "known_error": "In our tests on 61 crystals, our DFT code and VASP agreed within 0.05 eV on a centre and 1 point on a share nine times in ten, but another choice of orbitals often changes a share by 10 to 60% of itself, and typically moves a centre by 0.1 eV, or by 0.3 for an early metal's d and 0.7 for a metal's p."}, "notes": ["Our DFT code projects the states on free atoms' orbitals, made orthogonal by Löwdin's method, and our own script averages over energy, so counts and shares are approximate.", "A shell's centre is the mean energy of the middle 80% of its filled states, over all its element's atoms, and its marks are the means around their 10% and 90% points. Its count includes its share of the bonds, so a formally empty shell has one too.", "Energies are from the Fermi level, and states are counted down to −12 eV, or −17 for Te 5s and Te 5p. A shell may have gaps between its marks, so its centre is a mean and needn't be a level. Weight in a distant band can pull a mark far out, and the centre too.", "Densities of states are of both spins, and are converged to about 5%, except beside narrow peaks and in dips. Those at the Fermi level are averaged over about 0.1 eV, so beside a steep edge they take in its tail.", "The rest of the states lies in shells that aren't named, such as most elements' outer s, or in no orbital, as between the atoms. Most metals' empty p shells aren't projected on, so their neighbours' counts and shares take in part of that weight.", "These states are calculated without spin–orbit coupling, which would split Pt 5d and Te 5p."], "caution": "The crystal's structure or ground state is in some doubt; see the notes after the results.", "values": {"filled_shells": {"Pd 4d": {"electrons_per_atom": 9.3, "centre_eV": -2.51, "lower_mark_eV": -4.6, "upper_mark_eV": -0.5}, "Pt 5d": {"electrons_per_atom": 9.0, "centre_eV": -3.07, "lower_mark_eV": -5.2, "upper_mark_eV": -0.6}, "Te 5s": {"electrons_per_atom": 1.7, "centre_eV": -12.63, "lower_mark_eV": -13.7, "upper_mark_eV": -2.7}, "Te 5p": {"electrons_per_atom": 3.6, "centre_eV": -5.89, "lower_mark_eV": -7.3, "upper_mark_eV": -2.1}}, "states_at_the_fermi_level_per_eV_per_atom": 1.32, "mean_states_per_eV_per_atom_in_ranges_from_the_fermi_level": {"−1.5 to 0 eV": 1.71, "−0.3 to 0 eV": 1.77, "0 to 0.3 eV": 0.97, "0 to 1.5 eV": 0.44}, "shares_at_the_fermi_level_percent": {"Pd 4d": 87, "Pt 5d": 6, "Te 5p": 2, "the rest": 5}, "states_at_the_fermi_level_per_eV_per_atom_of_its_element": {"Pd 4d": 1.3, "Pt 5d": 1.25, "Te 5s": 0.098, "Te 5p": 0.42}}, "structure": {"cell": {"a": 9.131, "b": 5.595, "c": 9.619}, "sites": [["Pd", "2a", 0, 0, 0], ["Pd", "2a", 0, 0, 0.5], ["Pd", "4c", 0.2478, 0, 0.1671], ["Pd", "4c", 0.2483, 0, 0.6673], ["Pd", "4d", 0, 0.2498, 0.2497], ["Pd", "4e", 0.5, 0.2488, 0.0823], ["Pd", "8f", 0.248, 0.2489, 0.4173], ["Pt", "2b", 0.5, 0, 0.332], ["Te", "2b", 0.5, 0, 0.8302]], "relaxed_in": "r²SCAN", "starting_structure": "a calculated one from the Alexandria database"}, "ground_state": {"method": "r²SCAN", "program": "our DFT code", "energy_above_hull_meV_per_atom": 46, "magnetic_order": "ferromagnetic", "kind_of_order_is_decided_in_this_method": false}, "notes_on_the_results": {"notes": ["Within 1.5 eV of the Fermi level the density of states, per eV and atom and averaged over about 0.1 eV, is highest (2.05) at −0.35 eV. Within 1.5 eV of the Fermi level it is lowest (0.25) at the upper end of that range.", "The remaining notes are on the crystal's structure and ground state.", "The magnetic order is undecided, since the lowest states are too close to rank with confidence. DFT often gives a metal weak moments that the real one lacks, so this one's may not be real."]}, "run_times": {"this_property": ["Our DFT code, r²SCAN single point with density of states (16 atoms, 256 k-points, 1,568-point k-mesh for the density of states, spin-polarised): 2.7 min on 16 vCPUs (AMD EPYC)."]}}